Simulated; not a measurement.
{"formula": "Pr2GeBrCl", "space_group": "P3m1", "property": "one free layer's structure and bands, and the energy to peel it off the crystal", "method": {"name": "r²SCAN+rVV10, with HSE06 for the gap that is marked so", "program": "our DFT code", "known_error": "In our tests its exfoliation energies lay within the wide scatter of measurements for three crystals and 35% under the one measurement for a fourth, the gaps of 11 monolayers were on average a fifth narrower than tunnelling spectra give on a substrate (which itself narrows them), and the ionisation energies of three dichalcogenides were within 0.15 eV of the usual values on a substrate, so that with the narrow gaps their affinities came out 0.4 to 0.6 eV too large, while wide-gap BN's ionisation energy was 1.5 eV too small. Those tests were all without HSE06."}, "notes": ["The layer is polar, so its ionisation energies and affinities are for its lower face and then its upper one, by the heights in its structure.", "The band edges leave out the 4f levels of Pr, which may really lie in the gap and set the ionisation energy or the affinity.", "The layer's values leave out spin–orbit coupling.", "The shortest contact between the crystal's layers is Br–Cl.", "The layer was relaxed with about 14 Å of vacuum between its images, keeping its symmetry, and wasn't tested for distortions or unstable vibrations. Its cell is converged to about 0.3% by its stress, with any steps made between relaxations in fixed cells.", "The space group and the ground state are the bulk crystal's, as are the sizes of the errors in the later notes, though their warnings about the method hold for the layer too.", "The remaining notes are on the crystal's structure and ground state.", "Pr is calculated as trivalent, with its 4f electrons held in the core, so their moment and levels are left out. Its PAW file is pslibrary's, regenerated with an added f projector that was set by agreement with VASP."], "caution": "Some of these results are doubtful; see the notes after them.", "values": {"exfoliation_energy_meV_per_Å2": 13.6, "exfoliation_energy_meV_per_atom": 44, "layer_band_gap_eV": 0.36, "layer_gap_is_direct": false, "layer_least_direct_gap_eV": 0.6, "layer_valence_top_at": "Γ", "layer_conduction_bottom_at": "M", "layer_band_gap_hse06_eV": 0.54, "layer_ionisation_energy_eV": [4.68, 4.92], "layer_electron_affinity_eV": [4.32, 4.56], "layer_step_in_vacuum_level_eV": 0.24, "layer_magnetic_order_without_4f_moments": "none", "layer_thickness_between_outermost_nuclei_Å": 6.77, "layer_strain_when_freed_percent": -0.4, "layer_spacing_in_the_crystal_Å": 9.49, "shortest_contact_between_layers_Å": 3.74}, "structure": {"free_layer": {"layer_group_in_its_standard_setting": "p3m1", "cell": {"a": 4.287, "b": 4.287, "gamma": 120.0}, "columns": ["element", "x", "y", "height_Å"], "atoms": [["Pr", 0.3333, 0.6667, -1.806], ["Pr", 0.0, 0.0, 1.579], ["Ge", 0.6667, 0.3333, -0.108], ["Br", 0.3333, 0.6667, 3.383], ["Cl", 0.0, 0.0, -3.383]], "relaxed_in": "r²SCAN+rVV10"}, "bulk_crystal": {"cell": {"a": 4.306, "c": 9.493}, "sites": [["Pr", "1a", 0, 0, 0], ["Pr", "1b", "1/3", "2/3", 0.3556], ["Ge", "1c", "2/3", "1/3", 0.1796], ["Br", "1a", 0, 0, 0.545], ["Cl", "1b", "1/3", "2/3", 0.8393]], "relaxed_in": "r²SCAN+rVV10", "starting_structure": "a calculated one from the Open Quantum Materials Database"}}, "ground_state": {"method": "r²SCAN+rVV10", "program": "our DFT code", "energy_above_hull_meV_per_atom": 7, "magnetic_order_without_4f_moments": "none"}, "notes_on_the_results": {"notes": ["Where the edges lie is less sure than the gap, since other valleys may come close.", "In HSE06, by our DFT code, at the same positions and without spin–orbit coupling or a dipole correction, the layer's gap is 0.54 eV, indirect by 0.28 eV. The crystal's gap in HSE06 is 0.45 eV.", "The remaining notes are on the crystal's structure and ground state.", "In r²SCAN+rVV10, a gap as narrow as this crystal's is often half the real one, or less."]}, "run_times": {"this_property": ["Our DFT code, r²SCAN+rVV10 single point, 7 runs (5 atoms): from 8 s (49 k-points, cell with vacuum) to 21 s (196 k-points) on 4 vCPUs (Intel Xeon), summing to 88 s.", "Our DFT code, r²SCAN+rVV10 relaxation in a fixed cell, 3 runs (5 atoms, 49 k-points, cell with vacuum): from 11 s (5 steps) to 17 s (4 steps) on 4 vCPUs (Intel Xeon), summing to 41 s.", "Our DFT code, r²SCAN+rVV10 single point with band energies, 3 runs (5 atoms, 49 k-points, cell with vacuum): from 11 s (bands at 12 k-points) to 25 s (bands at 72 k-points) on 4 vCPUs (Intel Xeon), summing to 51 s.", "Our DFT code, HSE06 single point with band energies, 3 runs (5 atoms): from 81 s (144 k-points, bands at 3 k-points) to 2.7 min (98 k-points, bands at 3 k-points, cell with vacuum) on 16 vCPUs (Intel Xeon), summing to 6.3 min.", "Together these used 1.9 vCPU-hours."]}}